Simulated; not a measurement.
{"formula": "C2H30MgO18S2", "space_group": "R-3", "property": "band gap", "method": {"name": "HSE06, without phonons or spin–orbit coupling, but for the values that name the coupling", "program": "dft", "known_error": "In our tests on crystals of molecules or rare-gas atoms, HSE06's gap was 2 to 4.6 eV narrower than our G₀W₀'s and 3.8 narrower than one measured band gap, though 0.3 above one edge of absorption."}, "notes": ["Coordinates of k are in the reciprocal axes of the conventional cell."], "values": {"band_gap_eV": 7.25, "gap_type": "indirect, but nearly direct", "valence_top_at": "zone-boundary point k = (0, 0, 1.5)", "conduction_bottom_at": "Γ", "least_direct_gap_eV": 7.26, "least_direct_gap_at": "Γ", "band_gap_with_spin_orbit_eV": 7.25}, "structure": {"cell": {"a": 8.964, "c": 21.303}, "sites": [["Mg", "3a", 0, 0, 0], ["H", "18f", 0.0075, 0.1193, 0.394], ["H", "18f", 0.0326, 0.8113, 0.0953], ["H", "18f", 0.0451, 0.5867, 0.1662], ["H", "18f", 0.0242, 0.4848, 0.6135], ["H", "18f", 0.0775, 0.5827, 0.8716], ["C", "6c", 0, 0, 0.3784], ["O", "18f", 0.0085, 0.5402, 0.8332], ["O", "18f", 0.0067, 0.1601, 0.7243], ["O", "18f", 0.0205, 0.1985, 0.9458], ["S", "6c", 0, 0, 0.2957]], "relaxed_in": "r²SCAN+rVV10", "starting_structure": "a measured one from the Crystallography Open Database"}, "ground_state": {"method": "r²SCAN+rVV10", "program": "dft", "energy_above_hull_meV_per_atom": 37, "band_gap_eV": 5.93, "magnetic_order": "none"}, "notes_on_the_results": {"notes": ["Spin–orbit coupling doesn't change the gap in r²SCAN on this structure, and so is taken not to change HSE06's.", "The remaining notes are on the crystal's structure and ground state.", "Its volume ends 6% smaller than in the measured structure from which it began. The calculation leaves out thermal and zero-point expansion."]}, "run_times": {"this_property": ["HSE06 single point with band energies (53 atoms, 16 k-points, bands at 2 k-points): 32 s on 16 vCPUs (AMD EPYC).", "r²SCAN single point, 2 runs (53 atoms): 5 s (3×3×3 k-mesh) and 11 s (98 k-points) on 16 vCPUs (AMD EPYC).", "r²SCAN single point with band energies, 2 runs (53 atoms, 3×3×3 k-mesh): 11 s (bands at 13 k-points) and 13 s (bands at 43 k-points) on 16 vCPUs (AMD EPYC).", "r²SCAN+SOC single point with band energies (53 atoms, 3×3×3 k-mesh, with a search for the band edges over many further k-points): 13 s on 16 vCPUs (AMD EPYC).", "Together these used 23 vCPU-minutes.", "Of these, the runs added for a study of the band edges with spin–orbit coupling (methods run: r²SCAN, r²SCAN+SOC) used 14 vCPU-minutes.", "A calculation may also rest on runs that weren't added for it."]}}